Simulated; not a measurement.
{"formula": "LaAlO3", "space_group": "R-3c", "property": "point defect", "of": {"defect": "Cl on O's site"}, "method": {"name": "HSE06 supercell at one k-point, with the atoms relaxed from where r²SCAN left them after a search in PBEsol, and corrected for its size, with r²SCAN's changes of energy in a larger supercell of 200 atoms", "program": "VASP 6.6.1, with our DFT code for the band gap and the permittivities, and pydefect 0.10.1 for the correction", "known_error": "Twenty donors' levels were 0.13 eV from measured ones on average, but the eight deeper than 0.1 eV were 0.3 off and the worst 1.2; those tests had no larger supercell and no relaxation in the hybrid."}, "notes": ["Charges from +1 to −1 were calculated, in a supercell of 80 atoms whose images lie 10.7 Å apart. There, at one mean-value k-point, away from Γ, VASP relaxed ten defect structures with PBEsol, and then, with r²SCAN, the best at each charge that the defect held. A relaxation stops, often at its first step in the second functional, once it is predicted to gain under 4 meV more in the first or 8 meV in the second, and that gain is counted. One that runs out of steps may have up to 50 meV left. The size correction (after Kumagai and Oba) uses a static permittivity of 26 to 29 by axis.", "Only the nearest neighbours are listed, so longer bonds may be left out.", "The remaining notes are on the crystal's structure and ground state.", "The gap in r²SCAN is typically 20 to 30% too narrow, by our tests."], "caution": "Some of these results are doubtful; see the notes after them.", "values": {"host_band_gap_eV": 5.43, "stable_charges": null, "transition_levels": [{"charges": "+1/0", "above_valence_band_eV": null, "below_conduction_band_eV": null}]}, "structure": {"cell": {"a": 5.368, "c": 13.11}, "sites": [["La", "6a", 0, 0, 0.25], ["Al", "6b", 0, 0, 0], ["O", "18e", 0.4704, 0, 0.25]], "relaxed_in": "r²SCAN", "starting_structure": "a measured one from the Crystallography Open Database"}, "ground_state": {"method": "r²SCAN", "program": "our DFT code", "energy_above_hull_meV_per_atom": 0, "magnetic_order": "none"}, "notes_on_the_results": {"notes": ["VASP then relaxed the perfect cell and two of the defect's structures in HSE06, on the same lattice. The perfect cell's atoms moved by up to 0.03 Å, which gained 0.05 eV, and the defect's structures were given the same moves beforehand. The valence-band top is the perfect cell's highest level, moved by r²SCAN's step from its k-point to the true top. The gap of 5.43 eV is HSE06's by our DFT code on r²SCAN's structure, plus the 0.12 eV by which relaxing widened it at the cell's k-point.", "The study in r²SCAN has these doubts. At a charge of 0 the electron settles on La, whose empty 4f levels r²SCAN puts too low, so that charge's energy and levels aren't settled. The hybrid started only from its structures, so a level beside a charge of 0 isn't settled here either.", "With r²SCAN, VASP also relaxed the states that are stable or nearly so in a larger supercell, of 200 atoms whose images lie 14.2 Å apart, and corrected them likewise. That changed their energies by 0.00 eV at +1 and −0.01 eV at 0. HSE06 wasn't run in that cell, and its energies at those charges are given the same changes.", "As the Fermi level rises through the gap, the defect's charge seems to go from +1 to 0. (+1/0) is shallow: no deeper state of its electron was found, and a hydrogen-like model with a calculated band mass of 0.74 free-electron masses binds it by roughly 0.014 eV. No negative state was found to be stable in the gap (but no starting structure put a second electron into the first one's distortion).", "Counting from the valence-band top, the study from r²SCAN's energies, in HSE06's gap of 5.31 eV on r²SCAN's structure, has (+1/0) at 5.22 eV. That study's energy at a charge of 0 isn't plain r²SCAN's, whose self-interaction tends to spread a carrier. The trapped electron's energy is taken from its orbital, as calculated in the same structure without that carrier. Not all of that study's levels are settled.", "At a charge of +1, it has 2 Al at 2.22 Å and 4 La at 2.68 to 3.02 Å, where O had 2 Al at 1.91 Å and 4 La at 2.49 to 2.88 Å.", "In HSE06 some of the charge is in a band at a charge of 0, so that state is left out.", "The defect's own relaxation in HSE06 gained 0.02 eV at +1.", "Much of the conduction-band bottom lies on La, whose 4f levels r²SCAN misplaces, so the defect's levels are less sure than usual. At a charge of −1 the extra electrons spread widely from each of the search's usual starting structures that settled in PBEsol, whose conduction band lies too low. So three distorted starting structures were relaxed again at a k-point where that band lies 0.26 eV higher. None gave a settled structure with those electrons localised in the gap. A DX centre isn't ruled out.", "These further numbers aren't settled. A state at a charge of 0 isn't counted, since some of the charge is in a band. If it is counted, then by HSE06's own states, at +1 and 0, (+1/0) lies 0.04 eV inside the conduction band. The energy of so spread an electron depends on the cell. At its one k-point, the perfect crystal's lowest empty level lies 0.49 eV above the conduction-band bottom, and the electron gains up to 0.15 eV by exchange with itself.", "HSE06 often makes so wide a gap too narrow, by a few tenths of an eV or, in the widest, by over 2 eV, so levels may lie further from one edge or both than is given, and one just inside the true gap may be missed."]}, "run_times": {"this_property": ["Our DFT code, r²SCAN single point (10 atoms, 108 k-points): 4 s on 4 vCPUs (AMD EPYC).", "Our DFT code, HSE06 single point with band energies (10 atoms, 4×4×4 k-mesh, bands at 1 k-point): 13 s on 16 vCPUs (AMD EPYC).", "Our DFT code, r²SCAN single point with band energies (10 atoms, 6×6×6 k-mesh, bands at 4 k-points): 5 s on 4 vCPUs (AMD EPYC).", "Our DFT code, r²SCAN DFPT Γ-point phonons, permittivity and Born charges with their ground state (10 atoms, 108 k-points, further k-points of its own for the field's response): 20 s on 16 vCPUs (Intel Xeon).", "pydefect, finite-size charge corrections, 18 runs: 2 to 5 s each on 4 vCPUs, summing to 46 s.", "Its runs, timed or not, include those on the perfect crystal, and the semilocal search for the defect's structures."]}}